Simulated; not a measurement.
{"formula": "LaPtSbO6", "space_group": "P312", "property": "piezoelectric response", "method": {"name": "r²SCAN, from the Berry phases and stresses of strained cells, the Born charges and the vibrations at Γ, at 0 K", "program": "dft", "known_error": "In our tests of r²SCAN on three crystals like wurtzite, d₃₃ was 2 to 20% from the measured one, and a soft crystal's coefficients, or those whose electrons' and atoms' parts largely cancel, can be much further off."}, "notes": ["The coefficients are the independent ones of one domain, in Voigt's notation, with x along a and y in the plane of a and b. e is for a held strain, and d for a free crystal. Both change sign in the inverted crystal.", "The values leave out spin–orbit coupling.", "The remaining notes are on the crystal's structure and ground state.", "In our tests on compounds of Rh, Ir, Pd, Pt or Au with oxygen or a halogen, the gap in r²SCAN was typically 30 to 50% narrower than HSE06's, which may itself be too wide."], "structure": {"cell": {"a": 5.274, "c": 5.214}, "sites": [["La", "1a", 0, 0, 0], ["Pt", "1d", "1/3", "2/3", 0.5], ["Sb", "1f", "2/3", "1/3", 0.5], ["O", "6l", 0.3657, 0.0026, 0.2899]], "relaxed_in": "r²SCAN", "starting_structure": "a calculated one, made by putting other elements into a structure from the Materials Project or the Crystallography Open Database and relaxing it with the learned potential PET-OMat"}, "values": {"largest_longitudinal_e_C_per_m2": 0.33, "largest_longitudinal_d_pC_per_N": 3.7, "largest_shear_d_pC_per_N": 8.1, "size_of_hydrostatic_d_pC_per_N": 0.0, "largest_longitudinal_g_mV_m_per_N": 29.8, "largest_thickness_coupling_k2_percent": 0.3, "largest_shear_thickness_coupling_k2_percent": 2.1, "largest_clamped_film_e31f_C_per_m2": 0.58, "largest_harvesting_figure_GPa": 2.8, "e_C_per_m2": {"e14": 0.16, "e22": -0.33}, "d_pC_per_N": {"d14": 4.9, "d22": -3.7}, "elastic_constants_GPa": {"C11": 254, "C12": 142, "C13": 108, "C33": 171, "C44": 59.8, "C15": 18.1}}, "ground_state": {"method": "r²SCAN", "program": "dft", "energy_above_hull_meV_per_atom": 0, "magnetic_order": "none"}, "notes_on_the_results": {"notes": ["The longitudinal e is largest in size along the lattice's [1 −1 0], at −0.33 C/m². Of that, +0.04 comes from the electrons with the atoms held, and −0.37 from the atoms' shifts, to which the vibration at 497 cm⁻¹ (90% O, by kinetic energy) gives −0.24.", "A plate's most nearly longitudinal thickness vibration has a coupling k² of up to 0.3%, with the plate's normal along the lattice's [1 −1 0]. Along it, the static permittivity with the cell held is 13.7, and the stiffness against stretching is 254 GPa. A shear thickness vibration's k² is up to 2.1%, with the normal along (x, y, z) = (0.93, 0.00, 0.36). Its motion is along (x, y, z) = (0.00, 1.00, 0.00), with an e of 0.34 C/m² in size and a stiffness at zero field of 44.3 GPa. The static permittivity along that normal is 13.5.", "In a film that its substrate holds in the plane, the transverse coefficient e₃₁,f, which is the charge on its faces for a stretch in the plane, is up to 0.58 C/m² in size, with the film's normal along the lattice's [1 −1 0]. With that normal, e₃₁,f is +0.58 C/m² for a stretch along (x, y, z) = (0.46, 0.80, 0.38), against +0.07 for one across that. Of the +0.58, −0.18 comes from the electrons with the atoms held, and +0.76 from the atoms' shifts, to which the vibration at 497 cm⁻¹ (90% O, by kinetic energy) gives +0.59. The harvesting figure e₃₁,f²/ε is up to 2.8 GPa, with the normal along the lattice's [1 −1 0], where the film's relative permittivity is 13.8.", "In size, the largest longitudinal d is 3.7 pC/N, along the lattice's [1 −1 0]. The largest voltage coefficient g of a plate with electrodes on its faces, which is d over the free crystal's permittivity, both along its normal, is 29.8 mV m/N, along the lattice's [1 −1 0]. The largest shear coefficient of any cut is 8.1 pC/N in size, with the field along (x, y, z) = (0.96, 0.00, 0.28), and the shear in a plane that contains the field. The crystal isn't polar, so an equal pressure on all sides gives no polarisation."]}, "run_times": {"this_property": ["r²SCAN DFPT Γ-point phonons, permittivity and Born charges with their ground state (9 atoms, 5×5×5 k-mesh, further k-points of its own for the field's response): 17 s on 16 vCPUs (AMD EPYC).", "r²SCAN single point with Berry-phase polarisation, 5 runs (9 atoms, 5×5×5 k-mesh): 11 to 16 s each on 4 vCPUs (AMD EPYC), summing to 75 s.", "Together these used 9.5 vCPU-minutes."]}}